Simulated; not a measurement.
{"formula": "PdAuZn4", "space_group": "C2/m", "property": "relaxed structure and formation energy", "method": {"name": "r²SCAN", "program": "dft", "known_error": "On alloys and other crystals with few anions or none in our tests, it missed measured formation enthalpies by 0.05 eV per atom and volumes by 1.5% on average. Its competing phases and elements may have used any of our builds. Put on one zero, their energies agreed within 0.13 meV per atom in nine of ten, but about one magnetic run in fifty ended in another state."}, "notes": ["A learned potential took the relaxation's first steps, and DFT finished it. No distortion of lower symmetry was looked for, except any that an order of spins or orbitals brings, so the crystal may be unstable against one.", "The values with spin–orbit coupling rest on a further run, with no atom moved. All the others leave it out.", "The hull is built from a list of measured and predicted phases of these elements, in the same method. Most of those were relaxed by a learned potential and then loosely by DFT, which in a few left the potential's cell as it was.", "In our tests the cohesive energies of 22 transition metals missed by 0.4 eV per atom on average, and a compound carries its elements' errors in proportion.", "The states at the Fermi level are averaged over about 0.1 eV.", "The formation energy is relative to fcc Pd (ferromagnetic in r²SCAN, unlike the real metal; the moments lower that metal by about 10 meV per Pd atom), fcc Au and hcp Zn.", "Our list of phases has no other structure of this formula, so none was compared."], "structure": {"cell": {"a": 5.316, "b": 7.234, "c": 5.31, "beta": 113.73}, "sites": [["Pd", "2a", 0, 0, 0], ["Au", "2d", 0, 0.5, 0.5], ["Zn", "8j", 0.2471, 0.3095, 0.2417]], "relaxed_in": "r²SCAN", "before_relaxation": {"source": "a calculated one from the Alexandria database", "space_group": "C2/m", "cell": {"a": 5.367, "b": 7.375, "c": 5.365, "beta": 114.22}, "sites": [["Pd", "2a", 0, 0, 0], ["Au", "2d", 0, 0.5, 0.5], ["Zn", "8j", 0.2481, 0.3104, 0.2418]]}}, "values": {"formation_energy_eV_per_atom": -0.227, "energy_above_hull_meV_per_atom": 101, "cohesive_energy_eV_per_atom": 2.46, "band_gap_eV": 0.0, "states_at_fermi_level_per_eV_per_atom": 0.36, "unenhanced_sommerfeld_coefficient_mJ_per_K2_per_mol_of_atoms": 0.85, "density_g_per_cm3": 10.04, "volume_Å3_per_atom": 15.58, "magnetic_order": "none", "formation_energy_with_spin_orbit_eV_per_atom": -0.233, "band_gap_with_spin_orbit_eV": 0.0, "states_at_fermi_level_with_spin_orbit_per_eV_per_atom": 0.36, "dimensions_of_bonding": 3, "is_polar": false, "nearest_neighbours_Å": {"Pd–Zn": 2.6, "Au–Zn": 2.64}, "neighbours": {"Pd": "8 Zn (4 at 2.60 and 4 at 2.65 Å) and 2 Au at 2.90 Å", "Au": "8 Zn (4 at 2.64 and 4 at 2.69 Å) and 2 Pd at 2.90 Å", "Zn": "2 Pd at 2.60 and 2.65 Å, 2 Au at 2.64 and 2.69 Å and 7 Zn at 2.72 to 2.97 Å"}, "lowest_mixture_of_other_formulas": [{"formula": "PdZn3", "space_group": "I4/mmm", "share_of_atoms": 0.667, "formation_energy_eV_per_atom": -0.376, "structure_is_from": "the Materials Project"}, {"formula": "AuZn", "space_group": "P2_13", "share_of_atoms": 0.333, "formation_energy_eV_per_atom": -0.232, "structure_is_by_analogy": true}], "energy_above_that_mixture_meV_per_atom": 101}, "notes_on_the_results": {"notes": ["The AuZn in the mixture lies 10 meV per atom below a measured form, which is in space group Pm-3m (COD 1510322).", "No lower state came from starting with parallel or opposed spins."]}, "run_times": {"relaxation_and_ground_state": ["The learned potential PET-MAD, first guess at the structure, which DFT may not use (6 atoms): 9 s on 4 vCPUs (AMD EPYC).", "r²SCAN single point, 7 runs (6 atoms): from 10 s (384 k-points, light settings) to 26 s (384 k-points, spin-polarised, light settings) on 4 vCPUs (Intel Xeon), summing to 2.2 min.", "r²SCAN single point, 4 runs (12 atoms, spin-polarised, light settings): from 17 s (180 k-points) to 34 s (192 k-points) on 16 vCPUs (Intel Xeon), summing to 96 s.", "r²SCAN relaxation, 2 runs (6 atoms): 12 s (384 k-points, 6 steps) and 21 s (1,089 k-points, 5 steps) on 16 vCPUs (Intel Xeon).", "r²SCAN single point with band energies (6 atoms, 504 k-points, bands at 663 k-points): 12 s on 16 vCPUs (Intel Xeon).", "r²SCAN single point with density of states (6 atoms, 192 k-points, 1,536-point k-mesh for the density of states): 9 s on 16 vCPUs (Intel Xeon).", "r²SCAN+SOC single point with density of states (6 atoms, 192 k-points, 1,536-point k-mesh for the density of states): 37 s on 16 vCPUs (Intel Xeon).", "Together these used 59 vCPU-minutes."]}}